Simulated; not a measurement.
{"material": "ZnO with Al on 12.5% of the cation sites and compensating vacancies on 6.25% of the cation sites, stress-free", "wanted": "its permittivity, stiffness and piezoelectric constants", "series": ["ZnO with 2n Al on cation sites and n cation vacancies, in a cell of 48 formula units, stress-free: the number n changes", "ZnO with 6 X on cation sites and 3 cation vacancies, in a cell of 48 formula units, stress-free: the element X changes"], "method": "Plane-wave PAW DFT in our DFT code, at 0 K, in a neutral periodic cell of 48 formula units, Zn39Al6O48, with a smooth cutoff centred at 570 eV (510 in HSE06). Structures were searched with the learned potential PET-MAD, and relaxed on the forces of r²SCAN+rVV10. The cations are in one fixed quasi-random arrangement. Vacancies and guest anions are on the lowest sites that a search of the stress-free phase found. The cell's a and c are relaxed, and it keeps its hexagonal shape. Values in r²SCAN, PBEsol, LDA and HSE06 are each relaxed again in that functional, on its own lattice. Gaps are between the last filled and the first empty level on four k-points that include Γ, after a search for lower electronic states. Optical permittivities and Born charges are by perturbation theory, on k-points that our DFT code refines. The ions' harmonic response, the stiffness and the Berry phases are by finite differences on a shifted 2×2×2 k-mesh, and in HSE06 on those four points.", "definitions": "Permittivities are relative and at fixed strain, stiffnesses are at fixed field, and piezoelectric constants are the proper ones. All are those of one domain, with no part from moving walls, hopping defects or a change of phase. Axis 3 is c, from a cation to the anion that it bonds along c, and the tensors are averaged about it. d33f = e33/C33 and e31f = e31 − e33·C13/C33 are a clamped film's, kt² = e33²/(e33² + ε₀·ε33·C33), and the sound speed is the longitudinal one at open circuit. The effective polar frequency is that at which one vibration with all the Born charges' strength would give the ions' part of the permittivity. The shifts are means along axis 3, for a field or a strain along it, and linearity is tested only there. Coordinations are Hoppe's effective ones.", "known_errors": ["Mean errors of r²SCAN+rVV10 against measurements at room temperature, with marks that were set beforehand: undoped wurtzites' stiffness, 5% on 15 values (mark 10%); undoped wurtzites' piezoelectric constants, 17% on 6 values (mark 20%); undoped wurtzites' static permittivity, 8% on 5 values (mark 15%); d33 in wurtzite alloys other than AlScN, 57% on 4 values (mark 30%), which misses; their gain in d33, 37% on 6 changes with doping (mark 50%); wurtzites' optical permittivity, 12% on 11 values (mark 10%) and 37% on 5 changes with doping (mark 50%), which misses.", "For ZnO and its alloys alone, the sizes were off by these amounts: static permittivity +12 to +18% (2 values); constants e +9 to +43% (3 values); constants d +71 to +122% (2 values); stiffness −19 to +14% (5 values); optical permittivity +13 to +20% (7 values).", "Most alloys' measured values are films' or resonators', and laboratories differ by up to about half, so that error may not all be the method's. Strained films, GaN's piezoelectric constants and hosts other than AlN, GaN and ZnO weren't checked against measurements.", "Against denser k-meshes, in three alloys, the semilocal permittivities, stiffnesses and e33 moved by 0.2% at most, and the shears' e by under 2%.", "In 8 polar cells VASP, along our DFT code's patterns of shifts, differed on average by 12.6% in the ions' part of ε33, 1.2% in e33 and 0.3% in C33.", "In 12 nitride alloys, the standard deviation between two or three quasi-random arrangements was 0 to 8% in e33, 1 to 12% in d33f and 0 to 5% in ε33."], "phases": {"wurtzite": {"static_permittivity_33": {"r²SCAN+rVV10": 9.73, "r²SCAN": 9.83, "PBEsol": 10.76, "LDA": 10.17, "HSE06": 9.52}, "static_permittivity_11": {"r²SCAN+rVV10": 8.28, "r²SCAN": 8.35, "PBEsol": 9.16, "LDA": 8.67, "HSE06": 7.89}, "optical_permittivity_33": {"r²SCAN+rVV10": 3.97, "r²SCAN": 3.93, "PBEsol": 4.54, "LDA": 4.42, "HSE06": 3.51}, "optical_permittivity_11": {"r²SCAN+rVV10": 3.9, "r²SCAN": 3.86, "PBEsol": 4.46, "LDA": 4.34, "HSE06": 3.46}, "e33_C_per_m2": {"r²SCAN+rVV10": 1.35, "r²SCAN": 1.27, "PBEsol": 1.26, "LDA": 1.34, "HSE06": 1.18}, "e31_C_per_m2": {"r²SCAN+rVV10": -0.65, "r²SCAN": -0.62, "PBEsol": -0.63, "LDA": -0.67, "HSE06": -0.55}, "e15_C_per_m2": {"r²SCAN+rVV10": -0.48, "r²SCAN": -0.45, "PBEsol": -0.45, "LDA": -0.48, "HSE06": -0.39}, "d33_pm_per_V": {"r²SCAN+rVV10": 14.2, "r²SCAN": 12.7, "PBEsol": 13.2, "LDA": 13.3, "HSE06": 11.0}, "d31_pm_per_V": {"r²SCAN+rVV10": -6.8, "r²SCAN": -6.1, "PBEsol": -6.4, "LDA": -6.5, "HSE06": -5.2}, "d15_pm_per_V": {"r²SCAN+rVV10": -13.0, "r²SCAN": -11.7, "PBEsol": -12.4, "LDA": -12.8, "HSE06": -9.3}, "d33f_pm_per_V": {"r²SCAN+rVV10": 7.19, "r²SCAN": 6.71, "PBEsol": 6.89, "LDA": 6.75, "HSE06": 6.23}, "e31f_C_per_m2": {"r²SCAN+rVV10": -1.35, "r²SCAN": -1.24, "PBEsol": -1.24, "LDA": -1.35, "HSE06": -1.1}, "thickness_coupling_kt2_percent": {"r²SCAN+rVV10": 10.1, "r²SCAN": 8.9, "PBEsol": 8.4, "LDA": 9.1, "HSE06": 8.0}, "C33_GPa": {"r²SCAN+rVV10": 187, "r²SCAN": 189, "PBEsol": 183, "LDA": 198, "HSE06": 189}, "C11_GPa": {"r²SCAN+rVV10": 188, "r²SCAN": 189, "PBEsol": 180, "LDA": 194, "HSE06": 193}, "C12_GPa": {"r²SCAN+rVV10": 111, "r²SCAN": 108, "PBEsol": 103, "LDA": 114, "HSE06": 103}, "C13_GPa": {"r²SCAN+rVV10": 97, "r²SCAN": 93, "PBEsol": 90, "LDA": 100, "HSE06": 88}, "C44_GPa": {"r²SCAN+rVV10": 37, "r²SCAN": 39, "PBEsol": 36, "LDA": 38, "HSE06": 43}, "sound_speed_along_c_km_per_s": {"r²SCAN+rVV10": 6.29, "r²SCAN": 6.3, "PBEsol": 6.18, "LDA": 6.34, "HSE06": 6.3}, "gap_eV": {"r²SCAN+rVV10": 1.35, "r²SCAN": 1.38, "PBEsol": 0.86, "LDA": 0.96, "HSE06": 2.55}, "lattice_constants_A": {"r²SCAN+rVV10": [3.205, 5.139], "r²SCAN": [3.215, 5.158], "PBEsol": [3.211, 5.159], "LDA": [3.171, 5.1], "HSE06": [3.229, 5.17]}, "what_explains_them_in_r²SCAN+rVV10": {"c_over_a": 1.604, "mean_u": 0.3824, "least_and_most_buckling_of_a_column_A": [0.45, 0.72], "volume_per_cation_site_A3": 22.86, "density_g_per_cm3": 5.267, "by_element": {"Zn": {"coordination": 3.9, "bond_A": 1.961, "bader_charge_e": 1.29, "born_charge_11_33_e": [2.05, 2.09], "shift_against_O_pm_per_MV_per_cm": 0.39, "shift_against_O_pm_per_percent_of_strain": 1.38}, "Al": {"coordination": 4.0, "bond_A": 1.781, "bader_charge_e": 2.57, "born_charge_11_33_e": [2.65, 2.78], "shift_against_O_pm_per_MV_per_cm": 0.28, "shift_against_O_pm_per_percent_of_strain": 1.04}, "O": {"coordination": 3.6, "bond_A": 1.924, "bader_charge_e": -1.37, "born_charge_11_33_e": [-2.0, -2.05]}}, "largest_shear_stress_that_the_held_shape_leaves_GPa": 0.4, "vacancies'_and_guest_anions'_sites": [{"what": "cation vacancy", "bonded_sites": ["O", "O", "O", "O"], "nearest_dopant_A": 3.2, "nearest_vacancy_A": 5.5}, {"what": "cation vacancy", "bonded_sites": ["O", "O", "O", "O"], "nearest_dopant_A": 3.2, "nearest_vacancy_A": 4.5}, {"what": "cation vacancy", "bonded_sites": ["O", "O", "O", "O"], "nearest_dopant_A": 3.2, "nearest_vacancy_A": 4.5}], "effective_polar_frequency_11_33_per_cm": [408, 365], "ions'_part_of_the_permittivity_33": {"linear": 5.76, "between fields of ±1 MV/cm": 5.76}, "with_the_ions_clamped": {"e33_C_per_m2": -0.58, "C33_GPa": 314}, "ions'_part_of_e33_C_per_m2": {"linear": 1.93, "between strains of ±0.5%": 1.93}}}}, "changes": {"from": "ZnO, stress-free", "the wurtzite phase's static permittivity along c": {"r²SCAN+rVV10": 0.21, "r²SCAN": 0.18, "PBEsol": -0.1, "LDA": 0.06, "HSE06": 0.48, "methods_agree_on_the_sign": "no"}, "the wurtzite phase's e33, in C/m²": {"r²SCAN+rVV10": 0.02, "r²SCAN": 0.01, "PBEsol": 0.01, "LDA": 0.02, "HSE06": 0.02, "methods_agree_on_the_sign": "too close to tell"}, "the wurtzite phase's d33 with its plane clamped, in pm/V": {"r²SCAN+rVV10": 1.24, "r²SCAN": 1.0, "PBEsol": 1.14, "LDA": 1.24, "HSE06": 0.93, "methods_agree_on_the_sign": "yes"}, "the wurtzite phase's thickness coupling kt², in %": {"r²SCAN+rVV10": 1.5, "r²SCAN": 1.1, "PBEsol": 1.5, "LDA": 1.6, "HSE06": 0.9, "methods_agree_on_the_sign": "yes"}, "the wurtzite phase's C33, in GPa": {"r²SCAN+rVV10": -36, "r²SCAN": -32, "PBEsol": -34, "LDA": -41, "HSE06": -30, "methods_agree_on_the_sign": "yes"}}, "r²SCAN+rVV10_structure_of_the_wurtzite_phase": {"cell_A": [[9.615, 0.0, 0.0], [0.0, 11.102, 0.0], [0.0, 0.0, 10.278]], "fractional_positions": {"Zn": "0.0007 0.9959 0.0008; 0.1655 0.2516 0.9956; 0.9977 0.1689 0.2477; 0.1824 0.4167 0.2444; 0.9993 0.0041 0.5035; 0.1635 0.2540 0.5049; 0.0001 0.1698 0.7531; 0.0021 0.4955 0.9965; 0.1707 0.7466 0.0032; 0.0047 0.6646 0.2488; 0.1675 0.9166 0.2529; 0.0034 0.5032 0.4976; 0.1747 0.7503 0.5003; 0.0012 0.6625 0.7525; 0.1695 0.9168 0.7500; 0.3344 0.0005 0.0033; 0.4951 0.2559 0.0054; 0.3365 0.1670 0.2478; 0.4953 0.2519 0.4901; 0.3283 0.1718 0.7506; 0.3287 0.4951 0.9979; 0.4996 0.7474 0.9959; 0.3451 0.6614 0.2606; 0.5033 0.9117 0.2571; 0.5001 0.9119 0.7464; 0.6630 0.0021 0.0025; 0.8307 0.2498 0.9992; 0.6611 0.1710 0.2507; 0.6629 0.9983 0.4998; 0.8323 0.2524 0.5014; 0.6606 0.1700 0.7506; 0.8374 0.4169 0.7512; 0.6591 0.4960 0.0030; 0.8305 0.7475 0.9978; 0.8328 0.9153 0.2526; 0.6585 0.5023 0.4926; 0.8308 0.7484 0.5020; 0.6639 0.6644 0.7450; 0.8297 0.9179 0.7523", "Al": "0.3357 0.0017 0.5009; 0.4966 0.4200 0.7400; 0.3331 0.5017 0.5048; 0.3377 0.6656 0.7481; 0.8336 0.4208 0.2493; 0.6740 0.6630 0.2502", "O": "0.9997 0.9990 0.1938; 0.1663 0.2479 0.1929; 0.9979 0.1691 0.4380; 0.1825 0.4225 0.4458; 0.0002 0.9960 0.6934; 0.1637 0.2385 0.6866; 0.9958 0.1631 0.9456; 0.1642 0.4148 0.9482; 0.9917 0.4915 0.2003; 0.1729 0.7498 0.1939; 0.0047 0.6737 0.4387; 0.1808 0.9241 0.4500; 0.9804 0.5091 0.6787; 0.1830 0.7419 0.6968; 0.0007 0.6667 0.9452; 0.1690 0.9138 0.9397; 0.3356 0.9946 0.1930; 0.4985 0.2467 0.1891; 0.3290 0.1544 0.4455; 0.4832 0.4214 0.4676; 0.3356 0.0005 0.6753; 0.4951 0.2655 0.6925; 0.3338 0.1646 0.9391; 0.4981 0.4187 0.9150; 0.3314 0.5094 0.1811; 0.5212 0.7404 0.1930; 0.3236 0.6482 0.4466; 0.4865 0.9354 0.4423; 0.3566 0.5159 0.6825; 0.4890 0.7435 0.7108; 0.3326 0.6640 0.9228; 0.4987 0.9150 0.9408; 0.6683 0.0005 0.1938; 0.8307 0.2677 0.1951; 0.6651 0.1694 0.4428; 0.8321 0.4172 0.4232; 0.6628 0.0028 0.6919; 0.8293 0.2495 0.6907; 0.6624 0.1689 0.9412; 0.8284 0.4168 0.9423; 0.6974 0.5137 0.1908; 0.8246 0.7448 0.1935; 0.6844 0.6585 0.4189; 0.8342 0.9179 0.4435; 0.6540 0.4918 0.6903; 0.8311 0.7505 0.6927; 0.6655 0.6619 0.9395; 0.8303 0.9156 0.9440"}}, "run_times": ["one phase's search with PET-MAD, and its r²SCAN+rVV10 relaxations in our DFT code, 2 runs (93 atoms): 505 to 1,594 s each on 8 vCPUs (Intel Xeon).", "r²SCAN+rVV10 relaxations and responses to fields and strains, for 1 phase, in our DFT code (93 atoms): 7,002 s on 16 vCPUs (Intel Xeon).", "the phases relaxed again in r²SCAN, in our DFT code, with steps from PET-MAD (93 atoms): 108 s on 8 vCPUs (Intel Xeon).", "r²SCAN relaxations and responses to fields and strains, for 1 phase, in our DFT code (93 atoms): 3,609 s on 16 vCPUs (Intel Xeon).", "the phases relaxed again in PBEsol, in our DFT code, with steps from PET-MAD (93 atoms): 38 s on 8 vCPUs (Intel Xeon).", "PBEsol relaxations and responses to fields and strains, for 1 phase, in our DFT code (93 atoms): 6,675 s on 16 vCPUs (Intel Xeon).", "the phases relaxed again in LDA, in our DFT code, with steps from PET-MAD (93 atoms): 51 s on 8 vCPUs (Intel Xeon).", "LDA relaxations and responses to fields and strains, for 1 phase, in our DFT code (93 atoms): 3,029 s on 16 vCPUs (AMD EPYC).", "HSE06 relaxations and responses to fields and strains, for 1 phase, in our DFT code (93 atoms): 8,025 s on 16 vCPUs (Intel Xeon)."]}